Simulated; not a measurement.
{"formula": "YAl2", "space_group": "Fd-3m", "property": "relaxed structure and ground state", "method": {"name": "rev-vdW-DF2", "program": "VASP 6.6.1", "in_general": "The crystal is relaxed with density functional theory in VASP, a plane-wave PAW code, using rev-vdW-DF2, a nonlocal van der Waals functional, with spin. DFT starts from a learned potential's guess (PET-MAD or PET-OMat) where that lies near the starting structure, and from the starting structure too where the guess goes far. A few collinear magnetic orders are tried wherever a moment survives, and the relaxation keeps the starting symmetry unless such an order lowers it. All this is at 0 K, for perfectly ordered crystals, without zero-point energy, spin–orbit coupling or a Hubbard U. VASP gives the energies, forces and stresses, and our own optimiser moves the atoms and the cell, with the stress corrected for the finite cutoff."}, "structure": {"origin_choice": 2, "cell": {"a": 7.844}, "sites": [["Y", "8a", 0.125, 0.125, 0.125], ["Al", "16d", 0.5, 0.5, 0.5]], "relaxed_in": "rev-vdW-DF2", "starting_structure": "a calculated one from the Materials Project", "before_relaxation": {"space_group": "Fd-3m", "origin_choice": 2, "cell": {"a": 7.849}, "sites": [["Y", "8a", 0.125, 0.125, 0.125], ["Al", "16d", 0.5, 0.5, 0.5]]}}, "values": {"volume_Å3_per_atom": 20.11, "density_g_per_cm3": 3.93, "formation_energy_eV_per_atom": -0.558, "band_gap_eV": 0.0, "magnetic_order": "none"}, "notes_on_the_results": {"notes": ["Relaxed YAl₂: space group Fd-3m, 6 atoms in the primitive cell, 20.11 Å³ per atom, 3.93 g/cm³", "Neighbours: Y has 12 Al at 3.25 Å and 4 Y at 3.40 Å. Al has 6 Al at 2.77 Å and 6 Y at 3.25 Å [icosahedron].", "Formation energy: −0.558 eV per atom, from hcp Y (space group P6_3/mmc) and fcc Al (space group Fm-3m).", "Magnetism: no moments. No lower state came from starting with parallel spins.", "Band gap (rev-vdW-DF2): none, so it is a metal. The density of states at the Fermi level, averaged over about 0.1 eV, is 0.67 per eV per atom."]}, "run_times": {"this_calculation": ["VASP, rev-vdW-DF2 single point, 4 runs (6 atoms): from 17 s (6×6×6 k-mesh, light settings) to 39 s (6×6×6 k-mesh, spin-polarised, light settings) on 16 vCPUs (AMD EPYC), summing to 1.7 min.", "The learned potential PET-OMat, finite-difference Hessian to precondition DFT's relaxation (6 atoms): 13 s on 4 vCPUs (AMD EPYC).", "VASP, rev-vdW-DF2 relaxation (6 atoms, 6×6×6 k-mesh, 3 steps): 43 s on 16 vCPUs (AMD EPYC).", "VASP, rev-vdW-DF2 single point with band energies (6 atoms, 7×7×7 k-mesh, bands at 45 k-points): 37 s on 16 vCPUs (AMD EPYC).", "Together these used 50 vCPU-minutes."]}}